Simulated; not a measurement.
{"formula": "HfI4", "space_group": "C2/c", "property": "orbital make-up of the electronic states", "method": {"name": "r²SCAN+rVV10, with Löwdin's projections of the states", "program": "our DFT code", "known_error": "In our tests on 61 crystals, our DFT code and VASP agreed within 0.05 eV on a centre and 1 point on a share nine times in ten, but another choice of orbitals often changes a share by 10 to 60% of itself, and typically moves a centre by 0.1 eV, or by 0.3 for an early metal's d and 0.7 for a metal's p."}, "notes": ["Our DFT code projects the states on free atoms' orbitals, made orthogonal by Löwdin's method, and our own script averages over energy, so counts and shares are approximate.", "A shell's centre is the mean energy of the middle 80% of its filled states, over all its element's atoms, and its marks are the means around their 10% and 90% points. Its count includes its share of the bonds, so a formally empty shell has one too.", "Energies are from the valence-band top, and states are counted down to −17 eV. A shell may have gaps between its marks, so its centre is a mean and needn't be a level. Weight in a distant band can pull a mark far out, and the centre too.", "The shares of the highest filled and the lowest empty state are means over any states that are degenerate with them. Those within 0.3 eV can differ, since a flatter band nearby can outweigh that state.", "The rest of the states lies in shells that aren't named, such as most elements' outer s, or in no orbital, as between the atoms. Most metals' empty p shells aren't projected on, so their neighbours' counts and shares take in part of that weight.", "These states are calculated without spin–orbit coupling, which would split Hf 5d and I 5p.", "The remaining notes are on the crystal's structure and ground state.", "The gap of a halide in r²SCAN+rVV10 is typically 25 to 35% too narrow, by our tests.", "With spin–orbit coupling a gap in r²SCAN+rVV10 is usually too narrow, so it needn't be nearer the real one than the gap without."], "caution": "The crystal's structure or ground state is in some doubt; see the notes after the results.", "structure": {"cell": {"a": 11.801, "b": 11.813, "c": 12.918, "beta": 116.36}, "sites": [["Hf", "8f", 0.0772, 0.1385, 0.1248], ["I", "8f", 0.0535, 0.3658, 0.115], ["I", "8f", 0.0633, 0.1161, 0.6201], ["I", "8f", 0.1742, 0.1172, 0.37], ["I", "8f", 0.1898, 0.3759, 0.8645]], "relaxed_in": "r²SCAN+rVV10", "starting_structure": "a measured one from the Crystallography Open Database"}, "values": {"filled_shells": {"Hf 5d": {"electrons_per_atom": 2.7, "centre_eV": null, "lower_mark_eV": null, "upper_mark_eV": -0.9}, "I 5p": {"electrons_per_atom": 5.2, "centre_eV": -1.69, "lower_mark_eV": -3.3, "upper_mark_eV": -0.3}}, "shares_within_0.3_eV_of_the_valence_band_top_percent": {"I 5p": 97, "Hf 5d": 3, "the rest": 1}, "shares_within_0.3_eV_of_the_conduction_band_bottom_percent": {"Hf 5d": 74, "I 5p": 21, "the rest": 6}, "shares_of_the_highest_filled_state_percent": {"I 5p": 98, "Hf 5d": 1, "the rest": 1}, "shares_of_the_lowest_empty_state_percent": {"Hf 5d": 73, "I 5p": 21, "the rest": 7}}, "ground_state": {"method": "r²SCAN+rVV10", "program": "our DFT code", "energy_above_hull_meV_per_atom": 0, "magnetic_order": "none"}, "notes_on_the_results": {"notes": ["Part of Hf 5d lies far down, among the s bands, which pull its lower mark down to −8.8 eV, and can pull its centre too, which comes out at −2.59 eV, so neither is given as a value.", "The remaining notes are on the crystal's structure and ground state.", "The ground state's band edges weren't searched for again with spin–orbit coupling, so its gap with that may be too wide."]}, "run_times": {"this_property": ["Our DFT code, r²SCAN+rVV10 single point with density of states (20 atoms, 48 k-points, 245-point k-mesh for the density of states): 2.0 min on 16 vCPUs (AMD EPYC)."]}}